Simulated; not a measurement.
{"formula": "Ti6GaN", "space_group": "R-3", "property": "surface energy and work function", "of": {"face": "(3 -2 -1 2)", "termination": "2 Ti, with Ti2GaN at 0.17 Å beneath it as cut"}, "method": {"name": "r²SCAN on a slab", "program": "dft", "known_error": "In our r²SCAN tests on four faces of Fe and Ni, work functions were 0.25 to 1.0 eV too low, and Fe's mean surface energy matched measurement; other magnets' are untested."}, "notes": ["The slab was started in the crystal's magnetic order, and no other was tried at the face.", "The surface stress is rough: in our test on one face of a metal, it went from 0.8 to 1.9 N/m with the mesh and the thickness.", "The cut breaks 33.8 Ti–Ti (2.73 to 3.43 Å), 13.5 Ti–Ga (2.81 to 2.94 Å) and 3.4 Ti–N (2.06 Å) bonds per nm², for the two new faces together.", "The slab is bare and stoichiometric. A learned potential (PET-OMat) chose its cut and starting positions, from which r²SCAN relaxed it. A reconstruction may have been missed, and no other thickness was tried."], "caution": "Some of these results are doubtful; see the notes after them.", "structure": {"cell": {"a": 7.777, "c": 6.963}, "sites": [["Ti", "18f", 0.0837, 0.2527, 0.6596], ["Ga", "3a", 0, 0, 0], ["N", "3b", 0, 0, 0.5]], "relaxed_in": "r²SCAN", "starting_structure": "a calculated one from the Alexandria database", "slab": {"atoms": 80, "thickness_A": 10.3, "surface_cell": {"a": 6.46, "b": 18.55, "gamma": 81.0}}}, "values": {"surface_energy_J_per_m2": 1.89, "work_function_eV": 3.66, "tensile_surface_stress_averaged_over_directions_N_per_m": 1.7, "outer_atoms_move_out_from_slab_middle_A": {"Ti": {"least": -0.36, "greatest": -0.09}}}, "ground_state": {"method": "r²SCAN", "program": "dft", "energy_above_hull_meV_per_atom": 66, "magnetic_order": "antiferromagnetic", "kind_of_order_is_decided_in_this_method": false}, "notes_on_the_results": {"notes": ["Those differ slightly, which adds to the error of any difference between the runs, and can by itself fail a check.", "The remaining notes are on the crystal's structure and ground state.", "The magnetic order is undecided, since the lowest states are too close to rank with confidence. DFT often gives a metal weak moments that the real one lacks, so this one's may not be real."]}, "run_times": {"this_property": ["The learned potential PET-OMat, first guess at the structure, which DFT may not use (16 atoms): 9 s on 4 vCPUs (Intel Xeon).", "The learned potential PET-OMat, screening and relaxations of candidate slabs, 4 runs: from 77 s (at most 96 atoms, 1 face) to 4.8 min (at most 96 atoms, 12 faces) on 16 vCPUs (AMD EPYC), summing to 9.2 min.", "r²SCAN relaxation in a fixed cell, with its SCF unconverged (80 atoms, 12 k-points, spin-polarised, cell with vacuum): 25 min on 16 vCPUs (AMD EPYC).", "r²SCAN relaxation in a fixed cell (80 atoms, 12 k-points, spin-polarised, cell with vacuum, 6 steps): 4.4 h on 32 vCPUs (Intel Xeon).", "r²SCAN single point, 2 runs (spin-polarised): 3.6 min (80 atoms, 27 k-points, cell with vacuum) and 5.0 min (16 atoms, 864 k-points) on 16 vCPUs (AMD EPYC).", "r²SCAN single point (16 atoms, 882 k-points, spin-polarised): 6 s on one H100 GPU.", "r²SCAN relaxation in a fixed cell, 2 runs (48 atoms, spin-polarised, cell with vacuum): 6.0 min (24 k-points, 10 steps) and 6.9 min (30 k-points, 6 steps) on 16 vCPUs (Intel Xeon).", "r²SCAN relaxation in a fixed cell (96 atoms, 18 k-points, spin-polarised, cell with vacuum, 6 steps): 17 min on 32 vCPUs (Intel Xeon).", "r²SCAN single point, 5 runs (spin-polarised): from 2.1 min (16 atoms, 918 k-points) to 30 min (96 atoms, 36 k-points, cell with vacuum) on 16 vCPUs (Intel Xeon), summing to 51 min.", "Together these used 179 vCPU-hours and 6 s of an H100.", "These runs were for 4 cuts of its faces together."]}}